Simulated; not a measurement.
{"formula": "ScTiS", "space_group": "P4/nmm", "property": "magnetic ground state among collinear orders", "method": {"name": "r²SCAN", "program": "dft", "known_error": "On metals with no moment on V to Ni or in an f shell in our tests, it told rightly whether a magnet has a net moment or is an antiferromagnet in 4 of 7, gave moments to 7 of 18 that have no magnetic order, and made weak magnets' moments several times too large. Its competing phases and elements may have used any of our builds. Put on one zero, their energies agreed within 0.13 meV per atom in nine of ten, but about one magnetic run in fifty ended in another state."}, "notes": ["The moments are spins alone, and a site's is that within a sphere whose radius is about 0.4 of its atom's shortest bond.", "r²SCAN can give a metal moments that are too large, or that the real one lacks, and can choose the wrong order."], "caution": "Some of these results are doubtful; see the notes after them.", "structure": {"origin_choice": 2, "cell": {"a": 3.61, "c": 8.364}, "sites": [["Sc", "2c", 0.25, 0.25, 0.1922], ["Ti", "2c", 0.25, 0.25, 0.5641], ["S", "2c", 0.25, 0.25, 0.8622]], "relaxed_in": "r²SCAN", "starting_structure": "a calculated one from the Alexandria database"}, "values": {"magnetic_order": "antiferromagnetic", "kind_of_order_is_decided_in_this_method": true, "net_moment_μB_per_formula_unit": 0.0, "site_moments_μB": {"Ti": [0.67, -0.67]}, "list_of_orders": [{"order": "the ground state's order (spins opposed in half of the Ti–Ti pairs at 2.76 Å, all at 3.60 Å and half at 7.75 Å)", "energy_meV_per_magnetic_atom": -30}, {"order": "spins opposed in none of the Ti–Ti pairs at 2.76 Å, none at 3.60 Å and all at 7.75 Å", "energy_meV_per_magnetic_atom": -5.2}, {"order": "spins opposed in 1/4 of the Ti–Ti pairs at 2.76 Å, half at 3.60 Å and 3/4 at 7.75 Å", "energy_meV_per_magnetic_atom": -4.8}, {"order": "parallel spins", "energy_meV_per_magnetic_atom": 0}]}, "ground_state": {"method": "r²SCAN", "program": "dft", "energy_above_hull_meV_per_atom": 57}, "notes_on_the_results": {"notes": ["By their coarse meshes of k-points, the list's energies can be several meV off.", "Spins are opposed in half of the Ti–Ti pairs at 2.77 Å and in all at 3.61 Å. The spins form alternating (110) layers, 2.6 Å apart.", "This is the lowest state found from nine collinear starts. The list's distances and energies, per Ti, are from rougher runs with fewer k-points, on the structure relaxed from parallel spins. With the two compared states relaxed and with the full k-points, this state lies 32 meV per Ti below parallel spins. The list leaves out further states, from +17.9 up."]}}